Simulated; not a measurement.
{"formula": "AlMoO4", "space_group": "Cmmm", "property": "band gap and magnetic moments under pressure", "method": {"name": "r²SCAN+U (U = 2.7 eV on Mo), from cells of slightly less and more volume with the shape and atoms relaxed, at 0 K", "program": "dft", "known_error": "In our tests of r²SCAN on nine mostly stiff crystals without moments, the gap's dE/d ln V was on average 1.0 eV from the measured one and its dE/dP 7 meV per GPa, though a soft crystal's error per GPa can be many times that, and those tests say nothing of a magnet's slopes."}, "notes": ["The remaining notes are on the crystal's structure and ground state.", "The gap in r²SCAN+U may be too narrow, but a U on Mo or W can also open a gap in a crystal that is really a metal.", "r²SCAN+U can choose the wrong magnetic order, or give one to a crystal that really has none.", "A U can give moments to a compound with one d electron that really has none, as it does the metal SrVO₃, and VO₂, whose ions really pair."], "caution": "Some of these results are doubtful; see the notes after them.", "values": {"gap_slope_with_pressure_meV_per_GPa": -1.5, "gap_slope_with_log_volume_eV": 0.36, "least_direct_gap_slope_with_log_volume_eV": 0.18, "log_moment_slope_with_log_volume": 0.75, "hydrostatic_bulk_modulus_GPa": 245}, "structure": {"cell": {"a": 6.29, "b": 6.439, "c": 2.964}, "sites": [["Al", "2a", 0, 0, 0], ["Mo", "2c", 0.5, 0, 0.5], ["O", "4h", 0.1978, 0, 0.5], ["O", "4i", 0, 0.2914, 0]], "relaxed_in": "r²SCAN+U (U = 2.7 eV on Mo)", "starting_structure": "a calculated one from the Alexandria database"}, "ground_state": {"method": "r²SCAN+U", "program": "dft", "energy_above_hull_meV_per_atom": 23, "band_gap_eV": 1.66, "magnetic_order": "antiferromagnetic"}, "notes_on_the_results": {"notes": ["With 2% less and more volume (steps of 0.02 in ln V), and the shape and atoms relaxed, in the same magnetic order, the pressure changes by +5.12 and −4.70 GPa, which is a bulk modulus of 245 GPa. Each 1% of volume changes a by 0.31%, b by 0.32% and c by 0.37%.", "The r²SCAN+U gap changes by −8 meV when squeezed and by +6 meV when stretched, so dE/d ln V is 0.36 eV and dE/dP is −1.5 meV per GPa.", "The least direct gap changes by −4 meV when squeezed and by +3 meV when stretched, so its dE/d ln V is 0.18 eV and its dE/dP is −0.7 meV per GPa.", "The integral of the spin density's size, which is 0.18 μB per atom, changes by −1.53% when squeezed and by +1.47% when stretched, so d ln m/d ln V is 0.75.", "A slope of under 1 eV in the volume is within the method's error, so even its sign is unsure.", "The remaining notes are on the crystal's structure and ground state.", "A U works against bonds between atoms of Mo or W, and favours moments in their place: in our tests with r²SCAN, it removed the pairs of MoO₂'s measured structure, and took the real La₂Mo₂O₇ from 9 to 67 meV per atom above the hull. Here such atoms have moments and lie near enough to bond, so those moments, the structure and any gap may be false, and the crystal may seem more stable than it is."]}, "run_times": {"this_property": ["r²SCAN+U relaxation in a fixed cell, 6 runs (12 atoms, 320 k-points, spin-polarised): from 8 s (1 step) to 14 s (4 steps) on 16 vCPUs, summing to 70 s.", "r²SCAN+U single point with band energies, 3 runs (12 atoms, 320 k-points, bands at 63 k-points, spin-polarised): 8 to 15 s each on 16 vCPUs, summing to 31 s.", "Together these used 27 vCPU-minutes."]}}